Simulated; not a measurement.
{"formula": "HfRu", "space_group": "Pm-3m", "property": "Seebeck coefficient against doping and temperature", "of": {"carriers": "electrons"}, "method": {"name": "Boltzmann equation at a constant relaxation time, on HSE06's bands with spin–orbit coupling, as our own script fitted them to its levels and r²SCAN's", "program": "The DFT code and BoltzTraP2 26.3.1", "known_error": "In our tests on five undoped semimetals at 300 K, it had the wrong sign in two, and missed the measured coefficients by 8 to 79 μV/K, while it gave another, Fe₂VAl, a false gap of about 1 eV. In later tests with the DFT code on ScAs and WSi₂, whose bands overlap by over 1 eV, it had the right signs, and missed their small coefficients by up to 7 μV/K. Our only test on a doped crystal whose bands overlap by over 0.1 eV in r²SCAN was Cu₃SbSe₄, which is really a semiconductor, and there it missed measured coefficients by up to 370 μV/K."}, "notes": ["Each mass is that of one parabolic band with as many electrons and the same conductivity or Seebeck coefficient. Those are of the electrons alone, and count the undoped crystal's own among them.", "While one sign of carrier conducts, the coefficient depends on how the relaxation time changes with energy, and not on its length. The second set of values has scattering in proportion to the density of states, which in doped crystals missed measurements by more, nearly always falling short, and sometimes had the wrong sign. Among undoped semimetals it had the measured sign in CoSi, NbP, NbAs, TaAs and ScAs, but on r²SCAN's bands not in Fe₂VAl.", "Doping only moves the Fermi level in the static crystal's bands, which is crude at 10²¹ per cm³. Phonon drag and polarons are left out, and whether the crystal can be so doped or so heated isn't calculated."], "caution": "Some of these results are doubtful; see the notes after them.", "structure": {"cell": {"a": 3.231}, "sites": [["Hf", "1a", 0, 0, 0], ["Ru", "1b", 0.5, 0.5, 0.5]], "relaxed_in": "r²SCAN", "starting_structure": "a measured one from the Crystallography Open Database"}, "values": {"seebeck_coefficient_microvolt_per_K": null}, "ground_state": {"method": "r²SCAN", "program": "dft", "energy_above_hull_meV_per_atom": 0, "magnetic_order": "none"}, "notes_on_the_results": {"notes": ["The fit to HSE06's levels misses by more than our check allows. So the figures are only a guide, and aren't counted as this crystal's values.", "The bands are r²SCAN's, corrected by a fit to HSE06's own levels at 107 k-points. Near the edges the fit misses a point that is left out of it by about 31 meV, on average.", "The bands have an overlap of 1.34 eV, against an overlap of 1.61 eV in r²SCAN with spin–orbit coupling. A narrow gap or an overlap can change much with the method, and these results with it.", "Within 0.3 eV of their bottom, the conduction bands have minima at X (3 valleys). Near the valence band's top the fit misses one of HSE06's own levels by 243 meV. Valleys with a barrier of under 15 meV between them count as one.", "BoltzTraP2 interpolated the bands from 680 k-points that symmetry leaves distinct, and misses further points in and around the overlap by about 2 meV.", "If the real crystal has a gap, even HSE06 may leave it too narrow or closed, since the structure was relaxed without one, which can move the bonds that set it.", "The undoped crystal's own electrons and holes change the coefficient by 10 μV/K or more up to 10²¹ per cm³ at 300 K, up to 10²¹ at 600 K and up to 10²¹ at 900 K, and the second set's often at heavier doping and lower temperature too. Those values, of which some even have their sign reversed, hang on the overlap, and on giving electrons and holes the same relaxation time.", "The undoped values hang on the overlap, and the coefficient above all on the assumption that electrons and holes have the same relaxation time.", "No doping that was calculated gives the coefficient the carriers' own sign, so they have no power factor."]}, "run_times": {"this_property": ["r²SCAN+SOC single point with band energies, 8 runs (2 atoms, 1,458 k-points): from 9 s (bands at 4 k-points) to 26 s (bands at 252 k-points) on 4 vCPUs (AMD EPYC), summing to 2.0 min.", "Gaussian-process model of a hybrid's correction to the bands, 5 runs: 2 s each on 4 vCPUs, summing to 10 s.", "HSE06+SOC single point with band energies, 4 runs (2 atoms, 256 k-points, light settings): from 3.5 min (bands at 20 k-points) to 5.0 min (bands at 28 k-points) on 16 vCPUs (AMD EPYC), summing to 16 min.", "BoltzTraP2, band interpolation and Boltzmann transport (2 atoms, 5 bands, 680 irreducible k-points): 46 s on 4 vCPUs (Intel Xeon).", "BoltzTraP2, band interpolation and search for valleys (2 atoms, 5 bands, 680 irreducible k-points): 44 s on 4 vCPUs (Intel Xeon).", "Together these used 4.6 vCPU-hours."]}}